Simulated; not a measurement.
{"formula": "C3H6N2O", "space_group": "I4_1/a", "property": "effective masses", "method": {"name": "r²SCAN+rVV10 without spin–orbit coupling or phonons, as the bare bands' conductivity masses, averaged over each edge's carriers at 300 K", "program": "The DFT code and BoltzTraP2 26.3.1"}, "notes": ["A carrier's mass is the harmonic mean over directions.", "The distance to the next band is the least at one k-point, among the states within 0.1 eV of the edge.", "Values are capped at 50 mₑ. A heavier mass is only rough, and the interpolation's noise can make it far too light.", "Coordinates of k are in the reciprocal axes of the conventional cell.", "The remaining notes are on the crystal's structure and ground state.", "In a crystal of molecules, the gap in r²SCAN+rVV10 was typically 35 to 45% narrower than by G₀W₀ in our tests."], "caution": "Some of these results are doubtful; see the notes after them.", "structure": {"origin_choice": 2, "cell": {"a": 7.516, "c": 13.039}, "sites": [["C", "8e", 0, 0.25, 0.3251], ["C", "16f", 0.0079, 0.1482, 0.7575], ["H", "16f", 0.0132, 0.5191, 0.893], ["H", "16f", 0.086, 0.4145, 0.7051], ["H", "16f", 0.1423, 0.1051, 0.736], ["O", "8e", 0, 0.25, 0.02], ["N", "16f", 0.0308, 0.3944, 0.8642]], "relaxed_in": "r²SCAN+rVV10", "starting_structure": "a measured one from the Crystallography Open Database"}, "values": {"electron_mass_mₑ": 2.6, "electron_masses_by_direction_mₑ": {"in the ab plane": 1.8, "along c": "over 50"}, "electron_density_of_states_mass_mₑ": 8.0, "effective_density_of_conduction_states_at_300_K_per_cm3": 5.7e+20, "conduction_bottom_at": "near k = (0.03, 0.54, 0)", "distance_to_the_next_conduction_band_eV": 0.06, "hole_mass_mₑ": 5.3, "hole_masses_by_direction_mₑ": {"in the ab plane": 4.6, "along c": 7.7}, "hole_density_of_states_mass_mₑ": 5.7, "effective_density_of_valence_states_at_300_K_per_cm3": 3.4e+20, "valence_top_at": "Γ", "distance_to_the_next_valence_band_eV": 0.04}, "ground_state": {"method": "r²SCAN+rVV10", "program": "dft", "energy_above_hull_meV_per_atom": 110, "magnetic_order": "none"}, "notes_on_the_results": {"notes": ["The conduction band comes within 0.02 eV of its bottom at the zone-boundary point k = (0.5, 0, 0.5) too.", "Electrons, whose edge lies at a point near k = (0.03, 0.54, 0): 1.75 mₑ in the ab plane and 94 along c, with a harmonic mean of 2.60. Their band comes within 0.02 eV of that edge at the zone-boundary point k = (0.5, 0, 0.5). Their density-of-states mass, with all bands and valleys, is 8.04 mₑ. At the edge's own wavevector, the next band lies 0.32 eV higher. Among the states within 0.1 eV of the edge, that vertical distance falls to about 0.06 eV."], "on_the_method": {"known_error": "We have no test on crystals of molecules or on bands as narrow as its holes', whose masses depend strongly on the functional, and whose real carriers often hop as small polarons."}}, "run_times": {"this_property": ["r²SCAN+rVV10 single point with band energies, 7 runs (48 atoms, 3×3×3 k-mesh): from 6 s (bands at 26 k-points) to 21 s (bands at 320 k-points) on 16 vCPUs (AMD EPYC), summing to 91 s.", "BoltzTraP2, band interpolation and Boltzmann transport (48 atoms, 8 bands, 517 irreducible k-points): 14 s on 4 vCPUs (AMD EPYC).", "Together these used 25 vCPU-minutes."]}}